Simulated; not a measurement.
{"material": "AuCu on AlGaN₂(000-1)", "family": "contacts to nitride semiconductors", "design": {"semiconductor": "AlGaN2", "face": "(000-1)", "contact": "AuCu"}, "name": "AuCu on AlGaN₂(000-1)", "semiconductor": "AlGaN2", "semiconductor_face": "(000-1)", "contact": "AuCu", "contact_structure": "relaxed from COD 9004223", "contact_space_group": "P4/mmm", "spin": "none, so any magnetic order is left out", "terminating_element": null, "segregated_element": null, "method": "Periodic cells of alternating semiconductor and contact, each with two interfaces and its own orientation of the contact, which takes the strain. The learned potential PET-MAD chose each cell's endings and arrangement. Our DFT code then relaxed all but the semiconductor's middle in r²SCAN (PAW, 480 eV). A barrier joins r²SCAN's Fermi level to the bulk's HSE06 band edges through the electrostatic potential in that middle, with spin–orbit coupling in the valence edge. It is the named face's, and the interface energy is the mean of that face's and the opposite one's. The interface energy is against the bulk semiconductor and the strained contact, whose strain energy is the learned potential's, at the chemical potentials given, which are in the middle of any range that is left free, and against the pure element for any added atoms. That with no reservoir has each cell at the potentials that favour it least, of those that the two crystals allow with the difference between the two mixed elements held as given. A relaxation has settled once its forces are under 0.12 eV/Å and the next step promises under 0.03 eV, or once they are under 0.35 eV/Å and two steps have gained under 0.03 eV.", "check_against_measurements": {"summary": "This method failed its comparison with measurements on such contacts. Against published electron barriers of 13 contacts on GaN and AlN, it was 1.16 eV off (root mean square), though studies of n-type and p-type layers differ by more than that among themselves. Within one study, the difference between two contacts was 1.00 eV off, which is worse than the 0.42 eV of predicting none. AlGaN₂, BN, most compounds and interface energies are unchecked. That comparison came before the search was made to favour stoichiometric faces, and a rerun of most of its cases was still worse than predicting none. The calculated gaps of GaN and AlN are 3.15 and 5.61 eV, against a measured 3.43 (Liu et al., MRS Proceedings) and 6.02 (Physical Review B 82, 075208, 2010). So these values are this method's, and aren't known to be a real contact's.", "properties": {}}, "notes": ["across this face the ordered alloy is a stack of pure planes, and each face is tried with only three of its four endings, so which parent compound's layer the contact meets, and a surplus of up to a plane, needn't be a preference", "on this polar face the barrier is rough, as the potential's slope in the semiconductor's middle is followed in a straight line to the face", "every interface is clean and at 0 K; the search lets the outer 3 to 4 Å of each crystal mix, which for a reactive metal can take up most or all of the contact, as that may be only 11 Å thick", "the search is short and can miss the lowest arrangement, and the barriers have no image lowering or band bending", "the k-mesh is shifted to leave out the zone's centre, so states at a band's very edge aren't sampled; a negative barrier means that the Fermi level lies in the band, and its size is rough", "VASP supplied the band edges' small steps from the k-mesh to the true extrema, and the spin–orbit shift", "the two mixed elements' chemical potentials differ as the energies of formation of AlN and GaN do, or as nearly as the contact allows", "in choosing the cells, any more or less N than a stoichiometric face has was priced at whichever end of the semiconductor's range of chemical potentials favours it least", "AlGaN₂ is an ordered crystal, which stands for the alloy with equal parts", "the search could add or remove outer atoms, so the element that meets the contact needn't be the one that usually ends this face"], "caution": "Some of these results are doubtful; see the notes after them.", "electron_barrier_eV": 3.53, "hole_barrier_eV": 0.65, "hse06_band_gap_eV": 4.18, "interface_energy_J_per_m2": 1.81, "interface_energy_with_no_reservoir_J_per_m2": 1.82, "values_are": "means over the cells", "cells_without_a_result": 0, "barrier_standard_error_eV": 0.14, "barrier_standard_error_is": "from the 0.27 eV by which such a contact's cells usually scatter", "chemical_potentials_against_the_elements_eV": {"Al": -2.6, "Ga": -0.65, "N": -0.65, "Au": -0.06, "Cu": -0.06}, "cells": [{"contact_face": "(001)", "contact_strains_percent": [-4.7, -5.6], "area_angstrom2": 60.0, "formula": "Al35Au32Cu31Ga28N63", "electron_barrier_eV": 3.45, "hole_barrier_eV": 0.74, "interface_energy_J_per_m2": 1.61, "rough_electron_barrier_at_the_opposite_face_eV": 1.26, "k_mesh": [6, 2, 1], "largest_force_eV_per_angstrom": 0.063, "relaxation_settled": true, "thickest_mixed_layer_angstrom": 0.0, "contact_atoms": 63, "contact_atoms_over_3.6_angstrom_from_the_semiconductors": 48, "structure_from_the_learned_potential": {"lattice_angstrom": [[4.718, 2.724, 0.0], [-7.864, 8.172, 0.0], [-2.439, -1.371, 38.618]], "species": ["Cu", "Cu", "Cu", "Cu", "Cu", "Cu", "Cu", "Cu", "Au", "Au", "Au", "Au", "Au", "Au", "Au", "Au", "Al", "Al", "Al", "Al", "Al", "Al", "Al", "N", "N", "N", "N", "N", "N", "N", "Ga", "Ga", "Ga", "Ga", "Ga", "Ga", "Ga", "N", "N", "N", "N", "N", "N", "N", "Al", "Al", "Al", "Al", "Al", "Al", "Al", "N", "N", "N", "N", "N", "N", "N", "Ga", "Ga", "Ga", "Ga", "Ga", "Ga", "Ga", "N", "N", "N", "N", "N", "N", "N", "Al", "Al", "Al", "Al", "Al", "Al", "Al", "N", "N", "N", "N", "N", "N", "N", "Ga", "Ga", "Ga", "Ga", "Ga", "Ga", "Ga", "N", "N", "N", "N", "N", "N", "N", "Al", "Al", "Al", "Al", "Al", "Al", "Al", "N", "N", "N", "N", "N", "N", "N", "Ga", "Ga", "Ga", "Ga", "Ga", "Ga", "Ga", "N", "N", "N", "N", "N", "N", "N", "Al", "Al", "Al", "Al", "Al", "Al", "Al", "N", "N", "N", "N", "N", "N", "N", "Cu", "Cu", "Cu", "Cu", "Cu", "Cu", "Cu", "Au", "Au", "Au", "Au", "Au", "Au", "Au", "Au", "Cu", "Cu", "Cu", "Cu", "Cu", "Cu", "Cu", "Cu", "Au", "Au", "Au", "Au", "Au", "Au", "Au", "Au", "Cu", "Cu", "Cu", "Cu", "Cu", "Cu", "Cu", "Cu", "Au", "Au", "Au", "Au", "Au", "Au", "Au", "Au"], "cartesian_positions_angstrom": [[-5.663, 8.041, -14.875], [-0.556, 4.634, -14.877], [-3.347, 9.379, -14.876], [-1.954, 7.004, -14.879], [-4.309, 5.645, -14.879], [0.834, 2.259, -14.871], [1.767, 5.975, -14.877], [3.134, 3.587, -14.872], [0.314, 0.37, -12.995], [-1.064, 2.752, -12.993], [-1.468, 8.878, -12.966], [-2.45, 5.129, -12.961], [-0.092, 6.494, -12.927], [-3.824, 7.515, -12.919], [1.296, 4.119, -12.874], [2.676, 1.734, -12.869], [1.591, 2.729, -10.524], [-4.708, 8.18, -10.508], [0.014, 5.446, -10.504], [-3.142, 5.445, -10.47], [-1.572, 8.17, -10.467], [-3.154, 10.889, -10.45], [-1.578, 2.714, -10.451], [-6.288, 9.077, -9.926], [0.004, 3.629, -9.927], [-4.713, 6.356, -9.921], [-1.567, 6.354, -9.92], [-3.143, 9.077, -9.903], [-3.143, 3.629, -9.906], [3.147, 3.628, -9.894], [1.574, 0.908, -7.922], [0.002, 3.63, -7.922], [-4.718, 6.356, -7.918], [-1.57, 6.353, -7.918], [3.143, 3.628, -7.906], [-3.147, 9.076, -7.91], [-3.147, 3.63, -7.911], [-1.571, 2.724, -7.285], [0.002, -0.002, -7.285], [-1.571, 8.169, -7.287], [-0.001, 5.444, -7.286], [1.569, 2.72, -7.284], [-3.146, 5.448, -7.287], [-4.721, 8.17, -7.285], [-4.718, 8.171, -5.372], [-3.145, 5.448, -5.373], [-1.571, 8.17, -5.373], [-1.571, 2.724, -5.373], [0.001, 5.446, -5.373], [0.002, -0.001, -5.372], [1.572, 2.722, -5.372], [-6.291, 9.078, -4.818], [-4.718, 6.354, -4.82], [-3.145, 9.078, -4.821], [-3.145, 3.631, -4.821], [-1.572, 6.354, -4.82], [3.145, 3.63, -4.821], [0.0, 3.63, -4.819], [-6.291, 9.08, -2.846], [-4.718, 6.356, -2.846], [-3.145, 9.08, -2.846], [-3.145, 3.632, -2.846], [-1.573, 6.356, -2.846], [3.145, 3.632, -2.846], [0.0, 3.632, -2.846], [-4.718, 8.172, -2.178], [-3.145, 5.448, -2.178], [-1.573, 8.172, -2.178], [-1.573, 2.724, -2.178], [0.0, 5.448, -2.178], [0.0, 0.0, -2.178], [1.573, 2.724, -2.178], [-4.718, 8.172, -0.286], [-3.145, 5.448, -0.286], [-1.573, 8.172, -0.286], [-1.573, 2.724, -0.286], [0.0, 5.448, -0.286], [0.0, 0.0, -0.286], [1.573, 2.724, -0.286], [-6.291, 9.08, 0.286], [-4.718, 6.356, 0.286], [-3.145, 9.08, 0.286], [-3.145, 3.632, 0.286], [-1.573, 6.356, 0.286], [3.145, 3.632, 0.286], [0.0, 3.632, 0.286], [-6.291, 9.08, 2.252], [-4.718, 6.356, 2.252], [-3.145, 9.08, 2.252], [-3.145, 3.632, 2.252], [-1.573, 6.356, 2.252], [3.145, 3.632, 2.252], [0.0, 3.632, 2.252], [-4.718, 8.172, 2.919], [-3.145, 5.448, 2.919], [-1.573, 8.172, 2.919], [-1.573, 2.724, 2.919], [0.0, 5.448, 2.919], [0.0, 0.0, 2.919], [1.573, 2.724, 2.919], [-4.719, 8.175, 4.821], [-3.144, 5.447, 4.817], [-1.573, 8.174, 4.817], [-1.569, 2.722, 4.824], [0.002, 5.446, 4.821], [-0.0, 0.004, 4.824], [1.575, 2.725, 4.821], [-6.292, 9.084, 5.39], [-4.717, 6.356, 5.374], [-3.146, 9.083, 5.379], [-3.143, 3.629, 5.379], [-1.572, 6.356, 5.374], [3.142, 3.63, 5.396], [0.003, 3.628, 5.39], [-4.713, 6.357, 7.341], [-1.57, 6.361, 7.341], [-3.146, 9.091, 7.35], [-3.137, 3.627, 7.35], [0.005, 3.625, 7.37], [1.569, 0.917, 7.37], [3.132, 3.625, 7.379], [-3.14, 5.447, 7.98], [-1.572, 8.18, 7.981], [-0.001, 5.452, 7.988], [-4.716, 8.171, 7.988], [-1.57, 2.72, 8.011], [-0.002, 0.006, 8.011], [1.563, 2.72, 8.061], [-3.129, 5.443, 9.886], [-1.569, 8.189, 9.887], [0.002, 5.465, 9.891], [-4.702, 8.166, 9.892], [-1.561, 2.724, 9.926], [0.006, 0.01, 9.926], [1.56, 2.716, 10.01], [-1.578, 6.375, 10.407], [-3.141, 3.632, 10.408], [-4.704, 6.342, 10.408], [-3.143, 9.083, 10.41], [3.149, 3.634, 10.453], [-0.019, 3.664, 10.473], [-6.272, 9.047, 10.475], [-0.509, 4.293, 12.244], [-5.971, 8.3, 12.242], [-1.904, 6.773, 12.255], [-4.517, 5.854, 12.254], [-3.067, 3.34, 12.293], [-3.371, 9.308, 12.293], [3.125, 3.63, 12.342], [-1.543, 8.879, 14.191], [-3.898, 7.515, 14.195], [-2.517, 5.119, 14.199], [-0.157, 6.484, 14.198], [2.586, 1.731, 14.208], [1.222, 4.096, 14.212], [-1.143, 2.733, 14.242], [0.222, 0.367, 14.238], [-5.761, 8.021, 16.102], [0.728, 2.236, 16.111], [-0.651, 4.622, 16.105], [-2.029, 7.002, 16.093], [-3.402, 9.372, 16.113], [3.075, 3.59, 16.122], [-3.021, 3.263, 16.116], [-4.389, 5.639, 16.094], [-1.537, 8.873, 18.011], [0.233, 0.359, 18.02], [-1.144, 2.745, 18.021], [-2.52, 5.129, 18.011], [-3.895, 7.508, 18.009], [2.592, 1.72, 18.019], [1.214, 4.107, 18.02], [-0.163, 6.492, 18.011], [-5.758, 8.021, 19.921], [0.73, 2.236, 19.922], [-0.65, 4.622, 19.92], [-2.03, 7.001, 19.918], [-3.408, 9.378, 19.921], [3.077, 3.591, 19.924], [-3.017, 3.254, 19.921], [-4.388, 5.639, 19.918], [-1.536, 8.87, 21.822], [0.234, 0.359, 21.818], [-1.143, 2.744, 21.818], [-2.521, 5.128, 21.823], [-3.897, 7.511, 21.836], [2.592, 1.722, 21.848], [1.216, 4.103, 21.845], [-0.16, 6.486, 21.832]]}, "structure_relaxed_in_r2scan": {"lattice_angstrom": [[4.718, 2.724, 0.0], [-7.864, 8.172, 0.0], [-2.411, -1.352, 38.611]], "species": ["Cu", "Cu", "Cu", "Cu", "Cu", "Cu", "Cu", "Cu", "Au", "Au", "Au", "Au", "Au", "Au", "Au", "Au", "Al", "Al", "Al", "Al", "Al", "Al", "Al", "N", "N", "N", "N", "N", "N", "N", "Ga", "Ga", "Ga", "Ga", "Ga", "Ga", "Ga", "N", "N", "N", "N", "N", "N", "N", "Al", "Al", "Al", "Al", "Al", "Al", "Al", "N", "N", "N", "N", "N", "N", "N", "Ga", "Ga", "Ga", "Ga", "Ga", "Ga", "Ga", "N", "N", "N", "N", "N", "N", "N", "Al", "Al", "Al", "Al", "Al", "Al", "Al", "N", "N", "N", "N", "N", "N", "N", "Ga", "Ga", "Ga", "Ga", "Ga", "Ga", "Ga", "N", "N", "N", "N", "N", "N", "N", "Al", "Al", "Al", "Al", "Al", "Al", "Al", "N", "N", "N", "N", "N", "N", "N", "Ga", "Ga", "Ga", "Ga", "Ga", "Ga", "Ga", "N", "N", "N", "N", "N", "N", "N", "Al", "Al", "Al", "Al", "Al", "Al", "Al", "N", "N", "N", "N", "N", "N", "N", "Cu", "Cu", "Cu", "Cu", "Cu", "Cu", "Cu", "Au", "Au", "Au", "Au", "Au", "Au", "Au", "Au", "Cu", "Cu", "Cu", "Cu", "Cu", "Cu", "Cu", "Cu", "Au", "Au", "Au", "Au", "Au", "Au", "Au", "Au", "Cu", "Cu", "Cu", "Cu", "Cu", "Cu", "Cu", "Cu", "Au", "Au", "Au", "Au", "Au", "Au", "Au", "Au"], "cartesian_positions_angstrom": [[-5.7, 8.025, -14.874], [-0.582, 4.613, -14.874], [-3.381, 9.37, -14.878], [-1.984, 6.988, -14.874], [-4.342, 5.623, -14.874], [0.803, 2.241, -14.866], [1.74, 5.945, -14.878], [3.105, 3.568, -14.873], [0.278, 0.344, -12.995], [-1.103, 2.737, -12.991], [-1.499, 8.843, -12.973], [-2.494, 5.118, -12.964], [-0.118, 6.46, -12.927], [-3.868, 7.503, -12.918], [1.266, 4.09, -12.864], [2.637, 1.713, -12.862], [1.593, 2.737, -10.521], [-4.702, 8.187, -10.511], [0.019, 5.453, -10.509], [-3.134, 5.449, -10.486], [-1.566, 8.18, -10.485], [-3.146, 10.899, -10.472], [-1.57, 2.721, -10.471], [-6.284, 9.085, -9.915], [0.006, 3.636, -9.913], [-4.706, 6.361, -9.915], [-1.563, 6.363, -9.913], [-3.137, 9.088, -9.902], [-3.134, 3.634, -9.901], [3.155, 3.636, -9.894], [1.578, 0.913, -7.933], [0.006, 3.635, -7.932], [-4.712, 6.361, -7.932], [-1.566, 6.359, -7.931], [3.149, 3.634, -7.922], [-3.141, 9.083, -7.926], [-3.14, 3.635, -7.925], [-1.567, 2.728, -7.28], [0.007, 0.004, -7.28], [-1.566, 8.175, -7.284], [0.004, 5.45, -7.282], [1.576, 2.726, -7.28], [-3.14, 5.453, -7.284], [-4.714, 8.175, -7.283], [-4.716, 8.174, -5.377], [-3.142, 5.451, -5.377], [-1.569, 8.174, -5.378], [-1.569, 2.726, -5.375], [0.003, 5.45, -5.377], [0.004, 0.002, -5.376], [1.575, 2.726, -5.376], [-6.288, 9.082, -4.818], [-4.716, 6.358, -4.819], [-3.142, 9.081, -4.82], [-3.143, 3.634, -4.819], [-1.57, 6.358, -4.819], [3.148, 3.634, -4.819], [0.003, 3.634, -4.818], [-6.291, 9.08, -2.846], [-4.718, 6.356, -2.846], [-3.145, 9.08, -2.846], [-3.145, 3.632, -2.846], [-1.573, 6.356, -2.846], [3.145, 3.632, -2.846], [0.0, 3.632, -2.846], [-4.718, 8.172, -2.178], [-3.145, 5.448, -2.178], [-1.573, 8.172, -2.178], [-1.573, 2.724, -2.178], [0.0, 5.448, -2.178], [0.0, 0.0, -2.178], [1.573, 2.724, -2.178], [-4.718, 8.172, -0.286], [-3.145, 5.448, -0.286], [-1.573, 8.172, -0.286], [-1.573, 2.724, -0.286], [0.0, 5.448, -0.286], [0.0, 0.0, -0.286], [1.573, 2.724, -0.286], [-6.291, 9.08, 0.286], [-4.718, 6.356, 0.286], [-3.145, 9.08, 0.286], [-3.145, 3.632, 0.286], [-1.573, 6.356, 0.286], [3.145, 3.632, 0.286], [0.0, 3.632, 0.286], [-6.291, 9.08, 2.252], [-4.718, 6.356, 2.252], [-3.145, 9.08, 2.252], [-3.145, 3.632, 2.252], [-1.573, 6.356, 2.252], [3.145, 3.632, 2.252], [0.0, 3.632, 2.252], [-4.718, 8.172, 2.919], [-3.145, 5.448, 2.919], [-1.573, 8.172, 2.919], [-1.573, 2.724, 2.919], [0.0, 5.448, 2.919], [0.0, 0.0, 2.919], [1.573, 2.724, 2.919], [-4.719, 8.176, 4.82], [-3.143, 5.448, 4.816], [-1.572, 8.175, 4.816], [-1.569, 2.721, 4.824], [0.003, 5.445, 4.82], [-0.001, 0.004, 4.824], [1.574, 2.724, 4.821], [-6.291, 9.084, 5.39], [-4.715, 6.358, 5.371], [-3.144, 9.084, 5.377], [-3.141, 3.631, 5.376], [-1.57, 6.358, 5.371], [3.142, 3.63, 5.395], [0.004, 3.63, 5.39], [-4.711, 6.357, 7.336], [-1.568, 6.362, 7.336], [-3.144, 9.092, 7.345], [-3.134, 3.628, 7.345], [0.008, 3.625, 7.368], [1.572, 0.918, 7.368], [3.134, 3.625, 7.377], [-3.136, 5.447, 7.979], [-1.569, 8.181, 7.979], [0.002, 5.455, 7.986], [-4.711, 8.17, 7.987], [-1.567, 2.721, 8.01], [0.0, 0.006, 8.01], [1.566, 2.72, 8.064], [-3.124, 5.443, 9.877], [-1.567, 8.193, 9.878], [0.005, 5.471, 9.883], [-4.696, 8.164, 9.884], [-1.56, 2.725, 9.918], [0.007, 0.011, 9.918], [1.559, 2.716, 10.011], [-1.576, 6.379, 10.414], [-3.137, 3.635, 10.417], [-4.699, 6.342, 10.416], [-3.139, 9.085, 10.417], [3.151, 3.636, 10.462], [-0.021, 3.672, 10.482], [-6.266, 9.042, 10.482], [-0.542, 4.306, 12.244], [-5.984, 8.273, 12.244], [-1.931, 6.801, 12.251], [-4.514, 5.811, 12.251], [-3.055, 3.297, 12.293], [-3.387, 9.331, 12.294], [3.156, 3.637, 12.354], [-1.547, 8.879, 14.166], [-3.9, 7.513, 14.157], [-2.518, 5.115, 14.165], [-0.16, 6.486, 14.164], [2.586, 1.731, 14.185], [1.221, 4.098, 14.184], [-1.142, 2.734, 14.242], [0.224, 0.366, 14.244], [-5.752, 8.015, 16.086], [0.734, 2.239, 16.1], [-0.651, 4.628, 16.088], [-2.034, 7.002, 16.073], [-3.404, 9.359, 16.101], [3.066, 3.587, 16.109], [-3.031, 3.268, 16.102], [-4.389, 5.634, 16.072], [-1.537, 8.873, 17.999], [0.232, 0.36, 18.006], [-1.147, 2.744, 18.006], [-2.521, 5.127, 17.997], [-3.896, 7.504, 17.998], [2.591, 1.718, 18.007], [1.211, 4.107, 18.009], [-0.168, 6.492, 18.0], [-5.758, 8.022, 19.92], [0.729, 2.237, 19.921], [-0.652, 4.621, 19.92], [-2.033, 7.003, 19.918], [-3.409, 9.376, 19.921], [3.075, 3.59, 19.919], [-3.02, 3.254, 19.922], [-4.389, 5.633, 19.919], [-1.537, 8.868, 21.83], [0.232, 0.358, 21.816], [-1.146, 2.744, 21.817], [-2.525, 5.131, 21.83], [-3.902, 7.514, 21.842], [2.59, 1.726, 21.848], [1.215, 4.104, 21.849], [-0.162, 6.484, 21.843]]}}, {"contact_face": "(101)", "contact_strains_percent": [4.2, -5.6], "area_angstrom2": 25.7, "formula": "Al15Au12Cu11Ga12N27", "electron_barrier_eV": 3.72, "hole_barrier_eV": 0.46, "interface_energy_J_per_m2": 1.78, "rough_electron_barrier_at_the_opposite_face_eV": 1.32, "k_mesh": [6, 6, 1], "largest_force_eV_per_angstrom": 0.077, "relaxation_settled": true, "thickest_mixed_layer_angstrom": 0.0, "contact_atoms": 23, "contact_atoms_over_3.6_angstrom_from_the_semiconductors": 16, "structure_from_the_learned_potential": {"lattice_angstrom": [[4.718, 2.724, 0.0], [-4.718, 2.724, 0.0], [3.775, 0.564, 36.747]], "species": ["Au", "Au", "Cu", "Cu", "Cu", "Au", "Au", "Au", "Al", "Al", "Al", "N", "N", "N", "Ga", "Ga", "Ga", "N", "N", "N", "Al", "Al", "Al", "N", "N", "N", "Ga", "Ga", "Ga", "N", "N", "N", "Al", "Al", "Al", "N", "N", "N", "Ga", "Ga", "Ga", "N", "N", "N", "Al", "Al", "Al", "N", "N", "N", "Ga", "Ga", "Ga", "N", "N", "N", "Al", "Al", "Al", "N", "N", "N", "Cu", "Cu", "Au", "Cu", "Au", "Au", "Cu", "Au", "Au", "Cu", "Cu", "Au", "Au", "Cu", "Cu"], "cartesian_positions_angstrom": [[-1.362, 3.61, -15.382], [0.986, 2.239, -15.378], [-1.359, 0.9, -15.363], [-3.716, 2.25, -15.33], [0.199, 3.559, -13.105], [0.182, 0.795, -12.964], [-2.161, 2.184, -12.958], [2.531, 2.188, -12.831], [-0.009, 0.011, -10.492], [-1.589, 2.719, -10.478], [1.595, 2.712, -10.48], [0.005, 3.627, -9.968], [-3.153, 3.627, -9.887], [-1.572, 0.911, -9.881], [0.001, 3.631, -7.932], [-3.148, 3.63, -7.906], [-1.572, 0.908, -7.904], [-1.567, 2.728, -7.284], [1.567, 2.725, -7.285], [-0.001, 5.439, -7.282], [-1.57, 2.725, -5.372], [0.001, -0.004, -5.371], [1.571, 2.724, -5.372], [-3.145, 3.631, -4.821], [-1.573, 0.907, -4.821], [0.0, 3.63, -4.816], [-3.145, 3.632, -2.846], [-1.573, 0.908, -2.846], [0.0, 3.632, -2.846], [-1.573, 2.724, -2.178], [0.0, 0.0, -2.178], [1.573, 2.724, -2.178], [-1.573, 2.724, -0.286], [0.0, 0.0, -0.286], [1.573, 2.724, -0.286], [-3.145, 3.632, 0.286], [-1.573, 0.908, 0.286], [0.0, 3.632, 0.286], [-3.145, 3.632, 2.252], [-1.573, 0.908, 2.252], [0.0, 3.632, 2.252], [-1.573, 2.724, 2.919], [0.0, 0.0, 2.919], [1.573, 2.724, 2.919], [-1.571, 2.724, 4.823], [0.002, -0.001, 4.822], [1.573, 2.726, 4.819], [-3.145, 3.635, 5.379], [-1.573, 0.906, 5.38], [0.001, 3.631, 5.385], [1.573, 0.915, 7.354], [3.141, 3.63, 7.355], [0.005, 3.632, 7.364], [-1.575, 2.723, 7.988], [0.0, 0.006, 7.99], [1.574, 2.723, 8.02], [-1.577, 2.717, 9.898], [0.008, 0.013, 9.901], [1.584, 2.715, 9.954], [-0.004, 3.635, 10.374], [-1.565, 0.909, 10.431], [-3.139, 3.623, 10.441], [-2.996, 3.312, 12.325], [-1.397, 0.977, 12.324], [-0.361, 3.943, 12.492], [2.701, 2.007, 14.475], [0.307, 0.637, 14.488], [-2.02, 2.071, 14.533], [0.418, 3.269, 14.752], [-0.504, 4.587, 16.874], [1.886, 3.238, 16.873], [-2.888, 3.247, 16.802], [-0.494, 1.854, 16.81], [-1.42, 2.993, 19.094], [0.946, 1.644, 19.112], [0.942, 4.362, 19.129], [3.309, 2.998, 19.132]]}, "structure_relaxed_in_r2scan": {"lattice_angstrom": [[4.718, 2.724, 0.0], [-4.718, 2.724, 0.0], [3.718, 0.571, 36.703]], "species": ["Au", "Au", "Cu", "Cu", "Cu", "Au", "Au", "Au", "Al", "Al", "Al", "N", "N", "N", "Ga", "Ga", "Ga", "N", "N", "N", "Al", "Al", "Al", "N", "N", "N", "Ga", "Ga", "Ga", "N", "N", "N", "Al", "Al", "Al", "N", "N", "N", "Ga", "Ga", "Ga", "N", "N", "N", "Al", "Al", "Al", "N", "N", "N", "Ga", "Ga", "Ga", "N", "N", "N", "Al", "Al", "Al", "N", "N", "N", "Cu", "Cu", "Au", "Cu", "Au", "Au", "Cu", "Au", "Au", "Cu", "Cu", "Au", "Au", "Cu", "Cu"], "cartesian_positions_angstrom": [[-1.353, 3.607, -15.387], [0.994, 2.232, -15.385], [-1.345, 0.896, -15.371], [-3.697, 2.245, -15.344], [0.176, 3.56, -13.122], [0.154, 0.774, -12.969], [-2.167, 2.197, -12.958], [2.484, 2.198, -12.828], [-0.008, 0.017, -10.505], [-1.595, 2.717, -10.497], [1.598, 2.708, -10.485], [0.002, 3.628, -9.968], [-3.152, 3.624, -9.878], [-1.57, 0.912, -9.877], [0.001, 3.63, -7.954], [-3.147, 3.628, -7.919], [-1.571, 0.908, -7.919], [-1.565, 2.728, -7.281], [1.566, 2.726, -7.282], [-0.001, 5.436, -7.279], [-1.569, 2.725, -5.376], [-0.0, -0.005, -5.376], [1.57, 2.724, -5.377], [-3.145, 3.631, -4.82], [-1.573, 0.907, -4.82], [0.0, 3.631, -4.813], [-3.145, 3.632, -2.846], [-1.573, 0.908, -2.846], [0.0, 3.632, -2.846], [-1.573, 2.724, -2.178], [0.0, 0.0, -2.178], [1.573, 2.724, -2.178], [-1.573, 2.724, -0.286], [0.0, 0.0, -0.286], [1.573, 2.724, -0.286], [-3.145, 3.632, 0.286], [-1.573, 0.908, 0.286], [0.0, 3.632, 0.286], [-3.145, 3.632, 2.252], [-1.573, 0.908, 2.252], [0.0, 3.632, 2.252], [-1.573, 2.724, 2.919], [0.0, 0.0, 2.919], [1.573, 2.724, 2.919], [-1.571, 2.724, 4.827], [0.001, -0.001, 4.827], [1.574, 2.724, 4.822], [-3.144, 3.634, 5.38], [-1.574, 0.906, 5.38], [0.004, 3.63, 5.383], [1.576, 0.915, 7.357], [3.142, 3.628, 7.357], [0.009, 3.628, 7.362], [-1.571, 2.722, 7.99], [0.004, 0.002, 7.99], [1.576, 2.723, 8.029], [-1.575, 2.716, 9.893], [0.009, 0.009, 9.893], [1.588, 2.718, 9.962], [-0.002, 3.635, 10.401], [-1.557, 0.913, 10.446], [-3.139, 3.619, 10.447], [-3.078, 3.3, 12.332], [-1.189, 1.013, 12.324], [-0.481, 3.892, 12.488], [2.7, 2.017, 14.473], [0.303, 0.632, 14.51], [-2.021, 2.076, 14.509], [0.42, 3.278, 14.734], [-0.495, 4.59, 16.86], [1.895, 3.246, 16.856], [-2.877, 3.255, 16.781], [-0.49, 1.868, 16.797], [-1.433, 2.998, 19.067], [0.928, 1.642, 19.078], [0.927, 4.358, 19.098], [3.288, 3.004, 19.098]]}}, {"contact_face": "(110)", "contact_strains_percent": [3.4, 1.9], "area_angstrom2": 60.0, "formula": "Al35Au29Cu26Ga28N63", "electron_barrier_eV": 3.53, "hole_barrier_eV": 0.65, "interface_energy_J_per_m2": 1.92, "rough_electron_barrier_at_the_opposite_face_eV": 1.56, "k_mesh": [4, 4, 1], "largest_force_eV_per_angstrom": 0.067, "relaxation_settled": true, "thickest_mixed_layer_angstrom": 0.0, "contact_atoms": 55, "contact_atoms_over_3.6_angstrom_from_the_semiconductors": 40, "structure_from_the_learned_potential": {"lattice_angstrom": [[6.291, 5.448, 0.0], [-7.864, 2.724, 0.0], [0.287, 1.985, 37.263]], "species": ["Au", "Au", "Au", "Au", "Cu", "Cu", "Cu", "Cu", "Cu", "Cu", "Au", "Au", "Au", "Au", "Au", "Au", "Al", "Al", "Al", "Al", "Al", "Al", "Al", "N", "N", "N", "N", "N", "N", "N", "Ga", "Ga", "Ga", "Ga", "Ga", "Ga", "Ga", "N", "N", "N", "N", "N", "N", "N", "Al", "Al", "Al", "Al", "Al", "Al", "Al", "N", "N", "N", "N", "N", "N", "N", "Ga", "Ga", "Ga", "Ga", "Ga", "Ga", "Ga", "N", "N", "N", "N", "N", "N", "N", "Al", "Al", "Al", "Al", "Al", "Al", "Al", "N", "N", "N", "N", "N", "N", "N", "Ga", "Ga", "Ga", "Ga", "Ga", "Ga", "Ga", "N", "N", "N", "N", "N", "N", "N", "Al", "Al", "Al", "Al", "Al", "Al", "Al", "N", "N", "N", "N", "N", "N", "N", "Ga", "Ga", "Ga", "Ga", "Ga", "Ga", "Ga", "N", "N", "N", "N", "N", "N", "N", "Al", "Al", "Al", "Al", "Al", "Al", "Al", "N", "N", "N", "N", "N", "N", "N", "Cu", "Cu", "Cu", "Cu", "Au", "Au", "Au", "Au", "Au", "Au", "Cu", "Cu", "Au", "Cu", "Cu", "Au", "Au", "Au", "Au", "Cu", "Cu", "Cu", "Cu", "Au", "Au", "Au", "Au", "Cu", "Cu", "Cu", "Cu", "Au", "Au", "Au", "Au", "Cu", "Cu", "Cu", "Cu"], "cartesian_positions_angstrom": [[3.629, 5.75, -14.985], [-1.855, 5.737, -14.947], [0.5, 3.043, -14.966], [-5.055, 3.067, -14.956], [0.884, 5.752, -14.907], [-2.268, 3.041, -14.906], [3.228, 3.056, -14.907], [0.096, 0.307, -14.882], [-0.732, 4.413, -12.942], [1.654, 1.643, -12.951], [-3.514, 4.44, -12.875], [-0.984, 1.809, -12.857], [-0.279, 7.064, -12.809], [1.92, 4.29, -12.778], [-3.79, 1.654, -12.761], [4.784, 4.471, -12.702], [-1.587, 8.146, -10.544], [-4.703, 2.708, -10.514], [1.573, 2.766, -10.518], [3.145, 5.43, -10.514], [0.01, 5.471, -10.516], [-1.571, 2.706, -10.474], [-3.145, 5.461, -10.47], [-6.292, 3.641, -9.995], [-0.009, 3.644, -9.932], [-3.139, 3.627, -9.917], [-1.574, 0.89, -9.901], [1.579, 6.348, -9.894], [-1.564, 6.344, -9.895], [3.146, 3.623, -9.884], [-6.293, 3.633, -7.953], [-0.002, 3.635, -7.925], [-1.572, 0.898, -7.917], [-3.144, 3.63, -7.917], [-1.567, 6.352, -7.913], [1.576, 6.351, -7.913], [3.145, 3.63, -7.905], [-4.725, 2.728, -7.296], [1.566, 2.717, -7.294], [-7.855, 2.724, -7.291], [-1.572, 2.72, -7.288], [-3.143, 5.445, -7.278], [0.003, 5.444, -7.277], [3.146, 5.446, -7.272], [-4.72, 2.725, -5.38], [-3.144, 5.446, -5.372], [-1.571, 2.722, -5.376], [0.002, 5.446, -5.371], [0.004, 0.0, -5.378], [1.571, 2.72, -5.379], [3.147, 5.447, -5.368], [-6.29, 3.631, -4.818], [3.143, 3.628, -4.818], [-3.146, 3.628, -4.82], [-1.572, 6.356, -4.818], [-1.57, 0.906, -4.818], [0.001, 3.629, -4.818], [1.573, 6.357, -4.818], [-6.291, 3.632, -2.846], [3.145, 3.632, -2.846], [-3.145, 3.632, -2.846], [-1.573, 6.356, -2.846], [-1.573, 0.908, -2.846], [0.0, 3.632, -2.846], [1.573, 6.356, -2.846], [-4.718, 2.724, -2.178], [-3.145, 5.448, -2.178], [-1.573, 2.724, -2.178], [0.0, 5.448, -2.178], [0.0, 0.0, -2.178], [1.573, 2.724, -2.178], [3.145, 5.448, -2.178], [-4.718, 2.724, -0.286], [-3.145, 5.448, -0.286], [-1.573, 2.724, -0.286], [0.0, 5.448, -0.286], [0.0, 0.0, -0.286], [1.573, 2.724, -0.286], [3.145, 5.448, -0.286], [-6.291, 3.632, 0.286], [3.145, 3.632, 0.286], [-3.145, 3.632, 0.286], [-1.573, 6.356, 0.286], [-1.573, 0.908, 0.286], [0.0, 3.632, 0.286], [1.573, 6.356, 0.286], [-6.291, 3.632, 2.252], [3.145, 3.632, 2.252], [-3.145, 3.632, 2.252], [-1.573, 6.356, 2.252], [-1.573, 0.908, 2.252], [0.0, 3.632, 2.252], [1.573, 6.356, 2.252], [-4.718, 2.724, 2.919], [-3.145, 5.448, 2.919], [-1.573, 2.724, 2.919], [0.0, 5.448, 2.919], [0.0, 0.0, 2.919], [1.573, 2.724, 2.919], [3.145, 5.448, 2.919], [-4.718, 2.725, 4.823], [-3.144, 5.448, 4.823], [-1.569, 2.724, 4.821], [0.001, 5.447, 4.823], [0.004, 0.0, 4.823], [1.572, 2.725, 4.824], [3.146, 5.448, 4.822], [-6.29, 3.634, 5.387], [3.144, 3.631, 5.381], [-3.144, 3.629, 5.377], [-1.571, 6.355, 5.382], [-1.571, 0.908, 5.378], [-0.001, 3.632, 5.392], [1.572, 6.356, 5.383], [-3.145, 3.627, 7.348], [-1.57, 0.91, 7.348], [3.143, 3.631, 7.354], [-1.566, 6.354, 7.357], [1.573, 6.355, 7.358], [-6.29, 3.639, 7.365], [-0.004, 3.636, 7.373], [-3.145, 5.443, 7.982], [3.151, 5.449, 7.99], [-1.574, 8.172, 7.992], [-4.717, 2.724, 7.999], [-1.58, 2.721, 8.01], [1.57, 2.732, 8.018], [0.005, 5.452, 8.022], [-3.144, 5.44, 9.887], [3.167, 5.443, 9.899], [-1.577, 8.164, 9.905], [-4.707, 2.724, 9.915], [-1.592, 2.712, 9.932], [1.574, 2.738, 9.948], [0.004, 5.453, 9.953], [-6.291, 3.629, 10.375], [1.594, 6.355, 10.412], [3.157, 3.636, 10.41], [-1.578, 6.351, 10.412], [-0.016, 3.632, 10.429], [-3.157, 3.638, 10.449], [-1.562, 0.899, 10.448], [3.423, 3.695, 12.291], [-1.822, 6.329, 12.295], [-3.398, 3.893, 12.366], [-1.366, 0.671, 12.372], [2.191, 6.418, 12.505], [-6.304, 3.638, 12.524], [-0.648, 3.648, 12.515], [-2.37, 2.292, 14.356], [-1.61, 7.735, 14.412], [-4.714, 5.023, 14.407], [3.536, 5.039, 14.391], [-2.0, 4.996, 14.396], [0.773, 5.029, 14.448], [0.387, 2.257, 14.463], [-5.127, 2.331, 14.475], [-6.305, 3.659, 16.423], [-3.16, 6.381, 16.378], [-0.804, 3.647, 16.388], [2.356, 6.389, 16.391], [-1.202, 0.942, 16.391], [1.957, 3.652, 16.384], [-3.542, 3.649, 16.39], [-0.416, 6.387, 16.387], [-1.595, 7.741, 18.369], [-4.721, 5.02, 18.368], [-2.371, 2.298, 18.373], [0.769, 5.021, 18.358], [3.524, 5.015, 18.363], [0.378, 2.299, 18.38], [-5.126, 2.293, 18.375], [-1.979, 5.02, 18.368], [-3.162, 6.383, 20.357], [-6.306, 3.657, 20.359], [2.344, 6.377, 20.342], [-0.795, 3.662, 20.358], [1.949, 3.657, 20.33], [-1.186, 0.928, 20.355], [-0.41, 6.383, 20.341], [-3.558, 3.664, 20.359]]}, "structure_relaxed_in_r2scan": {"lattice_angstrom": [[6.291, 5.448, 0.0], [-7.864, 2.724, 0.0], [0.286, 1.998, 37.2]], "species": ["Au", "Au", "Au", "Au", "Cu", "Cu", "Cu", "Cu", "Cu", "Cu", "Au", "Au", "Au", "Au", "Au", "Au", "Al", "Al", "Al", "Al", "Al", "Al", "Al", "N", "N", "N", "N", "N", "N", "N", "Ga", "Ga", "Ga", "Ga", "Ga", "Ga", "Ga", "N", "N", "N", "N", "N", "N", "N", "Al", "Al", "Al", "Al", "Al", "Al", "Al", "N", "N", "N", "N", "N", "N", "N", "Ga", "Ga", "Ga", "Ga", "Ga", "Ga", "Ga", "N", "N", "N", "N", "N", "N", "N", "Al", "Al", "Al", "Al", "Al", "Al", "Al", "N", "N", "N", "N", "N", "N", "N", "Ga", "Ga", "Ga", "Ga", "Ga", "Ga", "Ga", "N", "N", "N", "N", "N", "N", "N", "Al", "Al", "Al", "Al", "Al", "Al", "Al", "N", "N", "N", "N", "N", "N", "N", "Ga", "Ga", "Ga", "Ga", "Ga", "Ga", "Ga", "N", "N", "N", "N", "N", "N", "N", "Al", "Al", "Al", "Al", "Al", "Al", "Al", "N", "N", "N", "N", "N", "N", "N", "Cu", "Cu", "Cu", "Cu", "Au", "Au", "Au", "Au", "Au", "Au", "Cu", "Cu", "Au", "Cu", "Cu", "Au", "Au", "Au", "Au", "Cu", "Cu", "Cu", "Cu", "Au", "Au", "Au", "Au", "Cu", "Cu", "Cu", "Cu", "Au", "Au", "Au", "Au", "Cu", "Cu", "Cu", "Cu"], "cartesian_positions_angstrom": [[3.627, 5.734, -14.968], [-1.847, 5.729, -14.931], [0.504, 3.03, -14.952], [-5.054, 3.054, -14.935], [0.885, 5.737, -14.897], [-2.259, 3.036, -14.91], [3.222, 3.041, -14.918], [0.106, 0.294, -14.875], [-0.704, 4.4, -12.953], [1.655, 1.64, -12.966], [-3.493, 4.442, -12.887], [-0.986, 1.79, -12.858], [-0.262, 7.06, -12.797], [1.946, 4.296, -12.777], [-3.778, 1.664, -12.758], [4.807, 4.467, -12.695], [-1.593, 8.149, -10.554], [-4.705, 2.712, -10.516], [1.573, 2.778, -10.523], [3.14, 5.428, -10.513], [0.004, 5.481, -10.523], [-1.573, 2.703, -10.491], [-3.151, 5.458, -10.478], [-6.295, 3.649, -9.987], [-0.014, 3.65, -9.931], [-3.139, 3.625, -9.903], [-1.58, 0.891, -9.892], [1.574, 6.351, -9.885], [-1.574, 6.346, -9.887], [3.146, 3.624, -9.869], [-6.295, 3.638, -7.97], [-0.006, 3.64, -7.943], [-1.574, 0.901, -7.929], [-3.145, 3.632, -7.929], [-1.571, 6.355, -7.926], [1.574, 6.355, -7.923], [3.144, 3.633, -7.914], [-4.728, 2.732, -7.291], [1.562, 2.721, -7.29], [-7.855, 2.728, -7.287], [-1.572, 2.723, -7.282], [-3.145, 5.446, -7.271], [0.0, 5.447, -7.273], [3.144, 5.449, -7.265], [-4.722, 2.728, -5.383], [-3.146, 5.448, -5.374], [-1.572, 2.724, -5.379], [-0.0, 5.447, -5.375], [0.004, 0.002, -5.382], [1.568, 2.722, -5.383], [3.145, 5.45, -5.371], [-6.291, 3.634, -4.815], [3.142, 3.631, -4.816], [-3.146, 3.63, -4.817], [-1.573, 6.358, -4.815], [-1.57, 0.908, -4.816], [-0.001, 3.632, -4.815], [1.571, 6.36, -4.815], [-6.291, 3.632, -2.846], [3.145, 3.632, -2.846], [-3.145, 3.632, -2.846], [-1.573, 6.356, -2.846], [-1.573, 0.908, -2.846], [0.0, 3.632, -2.846], [1.573, 6.356, -2.846], [-4.718, 2.724, -2.178], [-3.145, 5.448, -2.178], [-1.573, 2.724, -2.178], [0.0, 5.448, -2.178], [0.0, 0.0, -2.178], [1.573, 2.724, -2.178], [3.145, 5.448, -2.178], [-4.718, 2.724, -0.286], [-3.145, 5.448, -0.286], [-1.573, 2.724, -0.286], [0.0, 5.448, -0.286], [0.0, 0.0, -0.286], [1.573, 2.724, -0.286], [3.145, 5.448, -0.286], [-6.291, 3.632, 0.286], [3.145, 3.632, 0.286], [-3.145, 3.632, 0.286], [-1.573, 6.356, 0.286], [-1.573, 0.908, 0.286], [0.0, 3.632, 0.286], [1.573, 6.356, 0.286], [-6.291, 3.632, 2.252], [3.145, 3.632, 2.252], [-3.145, 3.632, 2.252], [-1.573, 6.356, 2.252], [-1.573, 0.908, 2.252], [0.0, 3.632, 2.252], [1.573, 6.356, 2.252], [-4.718, 2.724, 2.919], [-3.145, 5.448, 2.919], [-1.573, 2.724, 2.919], [0.0, 5.448, 2.919], [0.0, 0.0, 2.919], [1.573, 2.724, 2.919], [3.145, 5.448, 2.919], [-4.718, 2.723, 4.822], [-3.144, 5.448, 4.824], [-1.571, 2.724, 4.822], [0.001, 5.447, 4.823], [0.002, -0.0, 4.823], [1.572, 2.724, 4.823], [3.146, 5.447, 4.823], [-6.289, 3.634, 5.385], [3.145, 3.63, 5.382], [-3.144, 3.63, 5.379], [-1.569, 6.355, 5.383], [-1.571, 0.909, 5.378], [-0.0, 3.632, 5.39], [1.573, 6.355, 5.383], [-3.144, 3.627, 7.351], [-1.568, 0.909, 7.35], [3.143, 3.629, 7.356], [-1.564, 6.352, 7.358], [1.574, 6.355, 7.358], [-6.289, 3.639, 7.361], [-0.003, 3.634, 7.371], [-3.143, 5.443, 7.987], [3.153, 5.448, 7.992], [-1.57, 8.171, 7.996], [-4.717, 2.724, 8.004], [-1.578, 2.719, 8.014], [1.57, 2.73, 8.023], [0.008, 5.45, 8.024], [-3.141, 5.443, 9.889], [3.169, 5.441, 9.894], [-1.572, 8.164, 9.9], [-4.707, 2.727, 9.912], [-1.591, 2.711, 9.928], [1.573, 2.74, 9.943], [0.008, 5.454, 9.946], [-6.288, 3.633, 10.405], [1.601, 6.357, 10.425], [3.156, 3.636, 10.419], [-1.573, 6.351, 10.421], [-0.019, 3.634, 10.445], [-3.154, 3.641, 10.459], [-1.56, 0.897, 10.455], [3.421, 3.674, 12.301], [-1.806, 6.366, 12.307], [-3.402, 3.901, 12.371], [-1.361, 0.668, 12.374], [2.169, 6.421, 12.502], [-6.322, 3.61, 12.533], [-0.625, 3.65, 12.512], [-2.368, 2.289, 14.336], [-1.612, 7.732, 14.428], [-4.718, 5.026, 14.409], [3.539, 5.031, 14.377], [-2.004, 5.003, 14.378], [0.771, 5.033, 14.452], [0.387, 2.263, 14.466], [-5.126, 2.328, 14.485], [-6.309, 3.662, 16.409], [-3.164, 6.377, 16.363], [-0.818, 3.658, 16.366], [2.369, 6.376, 16.373], [-1.196, 0.954, 16.376], [1.953, 3.65, 16.375], [-3.549, 3.638, 16.37], [-0.417, 6.387, 16.382], [-1.599, 7.742, 18.364], [-4.724, 5.017, 18.361], [-2.37, 2.299, 18.361], [0.768, 5.016, 18.341], [3.524, 5.01, 18.344], [0.38, 2.303, 18.355], [-5.13, 2.29, 18.346], [-1.981, 5.022, 18.343], [-3.158, 6.382, 20.314], [-6.306, 3.654, 20.319], [2.338, 6.385, 20.294], [-0.798, 3.656, 20.318], [1.95, 3.659, 20.296], [-1.191, 0.922, 20.324], [-0.405, 6.379, 20.303], [-3.558, 3.668, 20.33]]}}, {"contact_face": "(100)", "contact_strains_percent": [5.2, -5.6], "area_angstrom2": 60.0, "formula": "Al35Au30Cu30Ga28N63", "electron_barrier_eV": 3.41, "hole_barrier_eV": 0.77, "interface_energy_J_per_m2": 1.91, "rough_electron_barrier_at_the_opposite_face_eV": 1.31, "k_mesh": [6, 2, 1], "largest_force_eV_per_angstrom": 0.068, "relaxation_settled": true, "thickest_mixed_layer_angstrom": 0.0, "contact_atoms": 60, "contact_atoms_over_3.6_angstrom_from_the_semiconductors": 42, "structure_from_the_learned_potential": {"lattice_angstrom": [[4.718, 2.724, 0.0], [-7.864, 8.172, 0.0], [-0.127, 0.084, 38.083]], "species": ["Au", "Au", "Au", "Au", "Au", "Au", "Cu", "Cu", "Cu", "Cu", "Cu", "Cu", "Au", "Au", "Au", "Au", "Au", "Au", "Al", "Al", "Al", "Al", "Al", "Al", "Al", "N", "N", "N", "N", "N", "N", "N", "Ga", "Ga", "Ga", "Ga", "Ga", "Ga", "Ga", "N", "N", "N", "N", "N", "N", "N", "Al", "Al", "Al", "Al", "Al", "Al", "Al", "N", "N", "N", "N", "N", "N", "N", "Ga", "Ga", "Ga", "Ga", "Ga", "Ga", "Ga", "N", "N", "N", "N", "N", "N", "N", "Al", "Al", "Al", "Al", "Al", "Al", "Al", "N", "N", "N", "N", "N", "N", "N", "Ga", "Ga", "Ga", "Ga", "Ga", "Ga", "Ga", "N", "N", "N", "N", "N", "N", "N", "Al", "Al", "Al", "Al", "Al", "Al", "Al", "N", "N", "N", "N", "N", "N", "N", "Ga", "Ga", "Ga", "Ga", "Ga", "Ga", "Ga", "N", "N", "N", "N", "N", "N", "N", "Al", "Al", "Al", "Al", "Al", "Al", "Al", "N", "N", "N", "N", "N", "N", "N", "Cu", "Cu", "Cu", "Cu", "Cu", "Cu", "Au", "Au", "Au", "Au", "Au", "Au", "Cu", "Cu", "Cu", "Cu", "Cu", "Cu", "Au", "Au", "Au", "Au", "Au", "Au", "Cu", "Cu", "Cu", "Cu", "Cu", "Cu", "Au", "Au", "Au", "Au", "Au", "Au", "Cu", "Cu", "Cu", "Cu", "Cu", "Cu"], "cartesian_positions_angstrom": [[0.167, 5.837, -15.797], [2.004, 2.656, -15.795], [-1.669, 9.015, -15.787], [-4.026, 7.649, -15.787], [-2.189, 4.47, -15.773], [-0.358, 1.298, -15.771], [2.277, 4.937, -14.327], [-4.273, 5.377, -14.32], [-0.118, 3.554, -14.322], [-3.761, 9.939, -14.317], [-1.948, 6.723, -14.318], [-6.152, 8.555, -14.315], [1.976, 2.654, -12.925], [0.15, 5.818, -12.925], [-1.682, 8.981, -12.893], [-4.063, 7.658, -12.892], [-0.392, 1.308, -12.792], [-2.204, 4.446, -12.794], [-1.561, 2.725, -10.537], [-3.108, 5.407, -10.498], [-0.014, 0.047, -10.497], [-4.691, 8.142, -10.472], [-1.582, 8.205, -10.471], [1.573, 2.708, -10.439], [-0.01, 5.451, -10.439], [-1.584, 6.383, -9.923], [-6.27, 9.051, -9.922], [-3.158, 9.123, -9.919], [-4.683, 6.318, -9.918], [-0.004, 3.626, -9.921], [3.13, 3.649, -9.886], [-3.134, 3.604, -9.887], [-4.707, 6.342, -7.92], [-3.15, 9.094, -7.92], [-1.58, 6.363, -7.919], [-6.286, 9.068, -7.918], [-0.007, 3.626, -7.917], [3.142, 3.639, -7.906], [-3.139, 3.623, -7.907], [-4.712, 8.163, -7.292], [1.569, 2.716, -7.291], [-1.576, 8.179, -7.293], [-0.007, 5.446, -7.291], [-3.14, 5.441, -7.282], [-0.002, 0.005, -7.281], [-1.571, 2.723, -7.27], [-4.716, 8.169, -5.376], [-3.144, 5.446, -5.371], [-1.572, 8.173, -5.376], [-1.571, 2.723, -5.365], [-0.001, 5.447, -5.375], [0.001, -0.0, -5.371], [1.573, 2.722, -5.375], [-6.289, 9.078, -4.821], [-4.718, 6.354, -4.822], [-3.146, 9.078, -4.822], [-3.147, 3.63, -4.819], [-1.572, 6.356, -4.821], [3.144, 3.629, -4.819], [0.001, 3.631, -4.819], [-6.291, 9.08, -2.846], [-4.718, 6.356, -2.846], [-3.145, 9.08, -2.846], [-3.145, 3.632, -2.846], [-1.573, 6.356, -2.846], [3.145, 3.632, -2.846], [0.0, 3.632, -2.846], [-4.718, 8.172, -2.178], [-3.145, 5.448, -2.178], [-1.573, 8.172, -2.178], [-1.573, 2.724, -2.178], [0.0, 5.448, -2.178], [0.0, 0.0, -2.178], [1.573, 2.724, -2.178], [-4.718, 8.172, -0.286], [-3.145, 5.448, -0.286], [-1.573, 8.172, -0.286], [-1.573, 2.724, -0.286], [0.0, 5.448, -0.286], [0.0, 0.0, -0.286], [1.573, 2.724, -0.286], [-6.291, 9.08, 0.286], [-4.718, 6.356, 0.286], [-3.145, 9.08, 0.286], [-3.145, 3.632, 0.286], [-1.573, 6.356, 0.286], [3.145, 3.632, 0.286], [0.0, 3.632, 0.286], [-6.291, 9.08, 2.252], [-4.718, 6.356, 2.252], [-3.145, 9.08, 2.252], [-3.145, 3.632, 2.252], [-1.573, 6.356, 2.252], [3.145, 3.632, 2.252], [0.0, 3.632, 2.252], [-4.718, 8.172, 2.919], [-3.145, 5.448, 2.919], [-1.573, 8.172, 2.919], [-1.573, 2.724, 2.919], [0.0, 5.448, 2.919], [0.0, 0.0, 2.919], [1.573, 2.724, 2.919], [-4.717, 8.171, 4.823], [-3.145, 5.451, 4.822], [-1.572, 8.173, 4.824], [-1.571, 2.726, 4.82], [-0.002, 5.451, 4.819], [0.003, -0.001, 4.82], [1.573, 2.723, 4.817], [-6.289, 9.079, 5.387], [-4.718, 6.354, 5.392], [-3.146, 9.08, 5.387], [-3.148, 3.634, 5.376], [-1.574, 6.358, 5.391], [3.145, 3.63, 5.371], [0.003, 3.635, 5.38], [-3.15, 3.632, 7.344], [3.141, 3.63, 7.335], [0.014, 3.644, 7.35], [-3.153, 9.083, 7.363], [-6.283, 9.079, 7.363], [-1.578, 6.364, 7.37], [-4.719, 6.348, 7.372], [-1.566, 2.725, 7.955], [-0.008, 0.012, 7.991], [1.579, 2.726, 8.006], [-0.002, 5.459, 8.009], [-3.142, 5.433, 8.013], [-4.715, 8.161, 8.019], [-1.586, 8.184, 8.022], [-1.539, 2.727, 9.838], [-0.012, 0.048, 9.892], [-3.117, 5.405, 9.926], [1.59, 2.729, 9.93], [0.002, 5.468, 9.931], [-1.594, 8.208, 9.941], [-4.702, 8.149, 9.939], [0.006, 3.638, 10.384], [-6.281, 9.075, 10.411], [3.126, 3.667, 10.482], [-1.582, 6.377, 10.432], [-4.698, 6.319, 10.451], [-3.113, 3.575, 10.471], [-3.177, 9.131, 10.462], [2.109, 5.009, 12.04], [-3.861, 9.939, 12.151], [-4.447, 5.542, 12.225], [-2.001, 6.77, 12.27], [-0.204, 3.646, 12.276], [-6.254, 8.691, 12.284], [-0.504, 1.381, 13.56], [1.893, 2.768, 13.564], [-2.314, 4.521, 13.576], [0.074, 5.909, 13.58], [-1.803, 9.107, 13.601], [-4.144, 7.738, 13.605], [-6.259, 8.664, 14.995], [-0.214, 3.64, 15.001], [-2.042, 6.807, 14.996], [-4.415, 5.463, 15.0], [-3.897, 10.012, 15.007], [2.141, 5.005, 15.02], [-0.481, 1.379, 16.495], [-2.315, 4.555, 16.495], [-4.152, 7.737, 16.498], [1.877, 2.742, 16.498], [0.046, 5.915, 16.498], [-1.792, 9.098, 16.497], [-0.222, 3.647, 17.937], [-2.056, 6.825, 17.931], [-3.89, 10.005, 17.938], [2.14, 5.011, 17.941], [-4.414, 5.466, 17.933], [-6.251, 8.643, 17.934], [-0.482, 1.377, 19.399], [-2.319, 4.56, 19.397], [-4.154, 7.737, 19.394], [1.876, 2.741, 19.396], [0.041, 5.92, 19.394], [-1.792, 9.094, 19.394], [-0.226, 3.647, 20.845], [-2.06, 6.826, 20.846], [-3.89, 10.006, 20.846], [2.14, 5.013, 20.843], [-4.414, 5.467, 20.845], [-6.253, 8.642, 20.847]]}, "structure_relaxed_in_r2scan": {"lattice_angstrom": [[4.718, 2.724, 0.0], [-7.864, 8.172, 0.0], [-0.147, 0.061, 38.088]], "species": ["Au", "Au", "Au", "Au", "Au", "Au", "Cu", "Cu", "Cu", "Cu", "Cu", "Cu", "Au", "Au", "Au", "Au", "Au", "Au", "Al", "Al", "Al", "Al", "Al", "Al", "Al", "N", "N", "N", "N", "N", "N", "N", "Ga", "Ga", "Ga", "Ga", "Ga", "Ga", "Ga", "N", "N", "N", "N", "N", "N", "N", "Al", "Al", "Al", "Al", "Al", "Al", "Al", "N", "N", "N", "N", "N", "N", "N", "Ga", "Ga", "Ga", "Ga", "Ga", "Ga", "Ga", "N", "N", "N", "N", "N", "N", "N", "Al", "Al", "Al", "Al", "Al", "Al", "Al", "N", "N", "N", "N", "N", "N", "N", "Ga", "Ga", "Ga", "Ga", "Ga", "Ga", "Ga", "N", "N", "N", "N", "N", "N", "N", "Al", "Al", "Al", "Al", "Al", "Al", "Al", "N", "N", "N", "N", "N", "N", "N", "Ga", "Ga", "Ga", "Ga", "Ga", "Ga", "Ga", "N", "N", "N", "N", "N", "N", "N", "Al", "Al", "Al", "Al", "Al", "Al", "Al", "N", "N", "N", "N", "N", "N", "N", "Cu", "Cu", "Cu", "Cu", "Cu", "Cu", "Au", "Au", "Au", "Au", "Au", "Au", "Cu", "Cu", "Cu", "Cu", "Cu", "Cu", "Au", "Au", "Au", "Au", "Au", "Au", "Cu", "Cu", "Cu", "Cu", "Cu", "Cu", "Au", "Au", "Au", "Au", "Au", "Au", "Cu", "Cu", "Cu", "Cu", "Cu", "Cu"], "cartesian_positions_angstrom": [[0.187, 5.86, -15.796], [2.031, 2.666, -15.796], [-1.64, 9.025, -15.784], [-4.003, 7.671, -15.784], [-2.167, 4.492, -15.769], [-0.329, 1.309, -15.769], [2.307, 4.954, -14.347], [-4.236, 5.396, -14.319], [-0.092, 3.568, -14.336], [-3.728, 9.963, -14.319], [-1.926, 6.737, -14.312], [-6.128, 8.566, -14.313], [2.005, 2.685, -12.929], [0.194, 5.827, -12.929], [-1.633, 8.981, -12.888], [-4.04, 7.702, -12.888], [-0.358, 1.331, -12.768], [-2.16, 4.459, -12.767], [-1.576, 2.723, -10.531], [-3.116, 5.393, -10.497], [-0.033, 0.052, -10.498], [-4.7, 8.131, -10.489], [-1.599, 8.206, -10.488], [1.559, 2.7, -10.47], [-0.027, 5.447, -10.47], [-1.594, 6.383, -9.922], [-6.277, 9.047, -9.922], [-3.171, 9.125, -9.915], [-4.691, 6.31, -9.914], [-0.013, 3.624, -9.923], [3.11, 3.646, -9.878], [-3.151, 3.595, -9.876], [-4.71, 6.34, -7.933], [-3.156, 9.095, -7.934], [-1.583, 6.364, -7.934], [-6.289, 9.067, -7.934], [-0.01, 3.626, -7.934], [3.134, 3.639, -7.914], [-3.146, 3.619, -7.914], [-4.716, 8.161, -7.29], [1.563, 2.714, -7.286], [-1.581, 8.179, -7.29], [-0.014, 5.444, -7.285], [-3.142, 5.44, -7.278], [-0.006, 0.007, -7.278], [-1.573, 2.724, -7.265], [-4.719, 8.168, -5.381], [-3.146, 5.446, -5.375], [-1.576, 8.173, -5.381], [-1.574, 2.723, -5.368], [-0.006, 5.446, -5.378], [-0.002, -0.0, -5.375], [1.568, 2.72, -5.378], [-6.291, 9.077, -4.82], [-4.72, 6.354, -4.82], [-3.148, 9.079, -4.82], [-3.15, 3.63, -4.818], [-1.575, 6.357, -4.819], [3.142, 3.629, -4.818], [-0.001, 3.631, -4.816], [-6.291, 9.08, -2.846], [-4.718, 6.356, -2.846], [-3.145, 9.08, -2.846], [-3.145, 3.632, -2.846], [-1.573, 6.356, -2.846], [3.145, 3.632, -2.846], [0.0, 3.632, -2.846], [-4.718, 8.172, -2.178], [-3.145, 5.448, -2.178], [-1.573, 8.172, -2.178], [-1.573, 2.724, -2.178], [0.0, 5.448, -2.178], [0.0, 0.0, -2.178], [1.573, 2.724, -2.178], [-4.718, 8.172, -0.286], [-3.145, 5.448, -0.286], [-1.573, 8.172, -0.286], [-1.573, 2.724, -0.286], [0.0, 5.448, -0.286], [0.0, 0.0, -0.286], [1.573, 2.724, -0.286], [-6.291, 9.08, 0.286], [-4.718, 6.356, 0.286], [-3.145, 9.08, 0.286], [-3.145, 3.632, 0.286], [-1.573, 6.356, 0.286], [3.145, 3.632, 0.286], [0.0, 3.632, 0.286], [-6.291, 9.08, 2.252], [-4.718, 6.356, 2.252], [-3.145, 9.08, 2.252], [-3.145, 3.632, 2.252], [-1.573, 6.356, 2.252], [3.145, 3.632, 2.252], [0.0, 3.632, 2.252], [-4.718, 8.172, 2.919], [-3.145, 5.448, 2.919], [-1.573, 8.172, 2.919], [-1.573, 2.724, 2.919], [0.0, 5.448, 2.919], [0.0, 0.0, 2.919], [1.573, 2.724, 2.919], [-4.717, 8.174, 4.822], [-3.146, 5.454, 4.82], [-1.573, 8.177, 4.822], [-1.571, 2.73, 4.819], [-0.002, 5.455, 4.817], [0.003, 0.002, 4.819], [1.574, 2.726, 4.815], [-6.288, 9.082, 5.384], [-4.718, 6.358, 5.389], [-3.147, 9.084, 5.386], [-3.147, 3.638, 5.372], [-1.574, 6.363, 5.387], [3.146, 3.634, 5.368], [0.006, 3.64, 5.374], [-3.15, 3.64, 7.337], [3.142, 3.636, 7.33], [0.017, 3.652, 7.342], [-3.153, 9.091, 7.359], [-6.282, 9.085, 7.358], [-1.577, 6.372, 7.363], [-4.717, 6.355, 7.365], [-1.563, 2.735, 7.944], [-0.006, 0.02, 7.992], [1.58, 2.73, 8.001], [-0.003, 5.468, 8.004], [-3.14, 5.442, 8.008], [-4.713, 8.166, 8.017], [-1.584, 8.193, 8.019], [-1.538, 2.742, 9.82], [-0.018, 0.064, 9.888], [-3.114, 5.41, 9.914], [1.591, 2.737, 9.923], [0.001, 5.48, 9.923], [-1.599, 8.221, 9.931], [-4.702, 8.152, 9.932], [0.008, 3.652, 10.386], [-6.279, 9.081, 10.422], [3.121, 3.688, 10.458], [-1.586, 6.392, 10.441], [-4.695, 6.318, 10.461], [-3.109, 3.581, 10.454], [-3.184, 9.147, 10.465], [2.108, 4.976, 12.03], [-3.857, 9.903, 12.175], [-4.463, 5.529, 12.231], [-2.019, 6.78, 12.275], [-0.212, 3.631, 12.27], [-6.248, 8.649, 12.282], [-0.507, 1.367, 13.569], [1.891, 2.742, 13.573], [-2.317, 4.505, 13.576], [0.069, 5.896, 13.582], [-1.807, 9.098, 13.633], [-4.143, 7.713, 13.634], [-6.262, 8.657, 15.006], [-0.214, 3.63, 14.996], [-2.037, 6.789, 15.003], [-4.416, 5.44, 15.013], [-3.903, 10.0, 15.026], [2.136, 4.989, 15.031], [-0.484, 1.371, 16.508], [-2.315, 4.541, 16.506], [-4.15, 7.721, 16.521], [1.874, 2.733, 16.517], [0.044, 5.905, 16.514], [-1.793, 9.088, 16.52], [-0.223, 3.638, 17.942], [-2.052, 6.815, 17.941], [-3.886, 10.0, 17.943], [2.143, 5.004, 17.946], [-4.412, 5.452, 17.942], [-6.252, 8.634, 17.944], [-0.48, 1.371, 19.415], [-2.317, 4.553, 19.412], [-4.153, 7.731, 19.408], [1.878, 2.734, 19.412], [0.045, 5.906, 19.412], [-1.788, 9.082, 19.41], [-0.223, 3.639, 20.856], [-2.059, 6.82, 20.854], [-3.884, 9.998, 20.851], [2.146, 5.008, 20.854], [-4.408, 5.462, 20.851], [-6.249, 8.629, 20.854]]}}], "notes_on_the_results": {"notes": ["at hole barriers under 0.60 eV the Fermi level is inside r²SCAN's own valence band, whose holes may hold the barrier up"]}, "run_times": ["structure search with the learned potential PET-MAD, 4 runs (77 to 189 atoms): 383 to 804 s each on 16 vCPUs (AMD EPYC, Intel Xeon).", "r²SCAN relaxation in our DFT code, 4 runs (77 to 189 atoms): 185 to 734 s each on 16 vCPUs (AMD EPYC, Intel Xeon).", "r²SCAN single point in our DFT code (189 atoms): 2,558 s on 16 vCPUs (Intel Xeon).", "r²SCAN single point in our DFT code, 3 runs (77 to 186 atoms): 108 to 362 s each on 16 vCPUs (Intel Xeon)."]}